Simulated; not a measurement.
{"formula": "BaCe2CuSe5", "space_group": "I4/mcm", "property": "band gap", "method": {"name": "HSE06, without phonons or spin–orbit coupling", "program": "dft", "known_error": "In our tests HSE06 left no gap in two magnets that are measured to have one of about 1 eV or more."}, "notes": ["The calculation keeps the crystal's symmetry, so it could miss a gap that needs orbitals or charges to order, or atoms to pair.", "The remaining notes are on the crystal's structure and ground state.", "r²SCAN leaves the 4f electron of trivalent Ce at the Fermi level, which can make an insulator a metal. A partly filled 4f shell has several states in r²SCAN, and a calculation can end in one that is up to 0.1 eV per atom above the lowest.", "r²SCAN+rVV10 can choose the wrong magnetic order, or give one to a crystal that really has none."], "caution": "Some of these results are doubtful; see the notes after them.", "values": {"band_gap_eV": 0.0, "sizes_of_the_largest_moments_within_atomic_spheres_μB": {"Ce": 0.94}}, "structure": {"cell": {"a": 8.033, "c": 14.025}, "sites": [["Ba", "4a", 0, 0, 0.25], ["Ce", "8h", 0.1571, 0.6571, 0], ["Cu", "4b", 0, 0.5, 0.25], ["Se", "4c", 0, 0, 0], ["Se", "16l", 0.1524, 0.6524, 0.3659]], "relaxed_in": "r²SCAN+rVV10", "starting_structure": "a calculated one from the Alexandria database"}, "ground_state": {"method": "r²SCAN+rVV10", "program": "dft", "energy_above_hull_meV_per_atom": 18, "band_gap_eV": 0.14, "magnetic_order": "antiferromagnetic", "kind_of_order_is_decided_in_this_method": false}, "notes_on_the_results": {"notes": ["HSE06 closes the semilocal gap, though in our runs on magnetic salts it nearly always widened so narrow a gap, so its electrons may have settled in another state.", "The valence and conduction bands overlap, by at least 0.55 eV.", "HSE06's state is the lower of two that were found with the d or f orbitals filled differently, by 17 meV per atom.", "The remaining notes are on the crystal's structure and ground state.", "The magnetic order is undecided, since the states that were compared may fill their orbitals differently."]}, "run_times": {"this_property": ["HSE06 single point with band energies, 2 runs (36 atoms, 4 k-points, bands at 5 k-points, spin-polarised): 37 to 45 min each on 32 vCPUs (Intel Xeon).", "PBEsol+U single point, 2 runs (36 atoms, 4 k-points, spin-polarised): 1.7 to 3.7 min each on 4 vCPUs (Intel Xeon).", "PBEsol+U search for the lowest filling of the orbitals (36 atoms, 4 k-points, spin-polarised, light settings): 12 min on 4 vCPUs (Intel Xeon).", "Together these used 45 vCPU-hours."]}}